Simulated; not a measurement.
{"formula": "Tl3I2Cl", "space_group": "C2/c", "property": "band gap", "method": {"name": "HSE06, without phonons or spin–orbit coupling, but for the values that name the coupling", "program": "dft", "known_error": "In our tests on ten halides of Tl or Pb, HSE06 without spin–orbit coupling missed the measured gap by 0.3 eV on average, either way."}, "notes": ["The change that spin–orbit coupling makes to the gap is from HSE06 made self-consistent with it.", "In our tests on five halides of Tl or Pb, HSE06's gap with the coupling was 0.4 to 1.0 eV narrower than the measured one.", "Coordinates of k are in the reciprocal axes of the conventional cell."], "structure": {"cell": {"a": 14.829, "b": 6.805, "c": 9.627, "beta": 108.85}, "sites": [["Tl", "4e", 0, -0.0233, 0.25], ["Tl", "8f", 0.1441, 0.495, 0.5725], ["I", "8f", 0.1779, 0.0058, 0.0887], ["Cl", "4e", 0, 0.4269, 0.25]], "relaxed_in": "r²SCAN+rVV10", "starting_structure": "a calculated one from the Alexandria database"}, "values": {"band_gap_eV": 2.71, "gap_type": "direct", "valence_top_at": "zone-boundary point k = (0.5, 0.5, 0)", "conduction_bottom_at": "zone-boundary point k = (0.5, 0.5, 0)", "least_direct_gap_eV": 2.71, "band_gap_with_spin_orbit_eV": 2.4, "least_direct_gap_with_spin_orbit_eV": 2.4}, "ground_state": {"method": "r²SCAN+rVV10", "program": "dft", "energy_above_hull_meV_per_atom": 40, "band_gap_eV": 2.33, "band_gap_with_spin_orbit_eV": 2.03, "magnetic_order": "none"}, "run_times": {"this_property": ["HSE06 single point with band energies (12 atoms, 30 k-points, bands at 3 k-points): 32 s on 32 vCPUs (Intel Xeon).", "HSE06 single point with band energies (12 atoms, 15 k-points, bands at 2 k-points): 19 s on 16 vCPUs (Intel Xeon).", "HSE06+SOC single point with band energies (12 atoms, 15 k-points, bands at 2 k-points): 3.6 min on 32 vCPUs (Intel Xeon).", "Together these used 2.3 vCPU-hours."]}}